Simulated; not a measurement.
{"formula": "La6Ru3Te", "space_group": "P2_1/m", "property": "Mössbauer parameters", "of": {"nucleus": "99Ru"}, "method": {"name": "r²SCAN", "program": "dft", "known_error": "In our tests its isomer shifts missed 11 measured ones by 0.06 mm/s on average, of a range of 1.9."}, "notes": ["The parameters are for atoms at rest. Velocities are for the γ ray of 89.4 keV. The coupling is eQVzz, for the excited level's tabulated quadrupole moment Q of +231 mb (Stone, IAEA, INDC(NDS)-0833, 2021). A site's number counts its element's sites in the structure's order.", "The isomer shift is against Ru metal, from the density at the nucleus by a straight line that is fitted to the measured shifts of 11 sites. Four of those are complex ions, which we calculated in salts of our own choice. We haven't compared this nucleus's calculated couplings with measured ones.", "Spin–orbit coupling is left out, which can move the gradients at and beside Te. In our tests it moved some heavy elements' by next to nothing, and Bi's in Bi₂Se₃ by over half."], "values": {"sites": {"Ru1": {"isomer_shift_mm_per_s": 0.37, "quadrupole_coupling_mm_per_s": -0.71, "Vzz_1e21_V_per_m2": -9.23, "asymmetry": 0.11, "Vzz_axis": "at 64° to its shortest bond (to La)"}, "Ru2": {"isomer_shift_mm_per_s": 0.33, "quadrupole_coupling_mm_per_s": -0.93, "Vzz_1e21_V_per_m2": -12.0, "asymmetry": 0.08, "Vzz_axis": "along c"}, "Ru3": {"isomer_shift_mm_per_s": 0.43, "quadrupole_coupling_mm_per_s": -0.53, "Vzz_1e21_V_per_m2": -6.88, "asymmetry": 0.62, "Vzz_axis": "at 83° to its shortest bond (to La)"}}, "mean_isomer_shift_mm_per_s": 0.38}, "structure": {"cell": {"a": 12.194, "b": 4.318, "c": 12.003, "beta": 108.47}, "sites": [["La", "2e", 0.0422, 0.25, 0.4046], ["La", "2e", 0.1049, 0.25, 0.9492], ["La", "2e", 0.3539, 0.25, 0.5639], ["La", "2e", 0.5666, 0.25, 0.9107], ["La", "2e", 0.7502, 0.25, 0.2257], ["La", "2e", 0.8031, 0.25, 0.7361], ["Ru", "2e", 0.0152, 0.25, 0.1705], ["Ru", "2e", 0.3474, 0.25, 0.8881], ["Ru", "2e", 0.8126, 0.25, 0.4943], ["Te", "2e", 0.424, 0.25, 0.3126]], "relaxed_in": "r²SCAN", "starting_structure": "a calculated one from the Alexandria database"}, "ground_state": {"method": "r²SCAN", "program": "dft", "energy_above_hull_meV_per_atom": 31, "magnetic_order": "none"}, "notes_on_the_results": {"notes": ["By Löwdin's projections, Ru1's d orbitals hold 7.60 electrons, and dxy + dx²−y² − (dxz + dyz)/2 − dz² is −0.01, with z along the axis of Vzz; Ru2's d orbitals hold 7.56 electrons, and dxy + dx²−y² − (dxz + dyz)/2 − dz² is −0.03, with z along the axis of Vzz; Ru3's d orbitals hold 7.57 electrons, and dxy + dx²−y² − (dxz + dyz)/2 − dz² is +0.03, with z along the axis of Vzz. These counts move charge from anions to cations, so they compare only between sites with like neighbours, and to about 0.03 electron. A positive imbalance makes Vzz more positive, but uneven p orbitals, which aren't counted, often outweigh it."]}, "run_times": {"this_property": ["r²SCAN single point with electric field gradients, 2 runs (20 atoms): 34 s (144 k-points) and 51 s (360 k-points) on 16 vCPUs (AMD EPYC).", "r²SCAN single point (20 atoms, 144 k-points): 48 s on 16 vCPUs (AMD EPYC).", "Together these used 35 vCPU-minutes."]}}